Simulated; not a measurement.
{"formula": "LiAg3Ru2O6", "space_group": "C2/m", "property": "phonon spectrum", "method": {"name": "harmonic phonons by finite displacements in r²SCAN", "program": "The DFT code for the forces and phonopy 4.13 for the dynamical matrices, with our own scripts for the force constants, their interpolation and the sums", "known_error": "In our tests on crystals that r²SCAN makes magnetic metals, the highest optical frequency at Γ, without any longitudinal shift, was typically 4% from the measured one and at worst 19% (12 crystals), but it gave a stable ferromagnet (hcp Co) a large imaginary mode in two programs. Those tests had phonopy's usual interpolation, and not this one, which hasn't been tested against measurement. It's least sure for the softest sound waves, which it can make too stiff or too soft, and so for the displacements, above all in layers, chains or molecules."}, "notes": ["The force constants are from frozen waves at 6 distinct wavevectors, on a superlattice that is at least 10 Å across. The softest waves were calculated again with more k-points.", "The electrons are smeared by 0.15 eV, which weakens any anomaly that comes from the Fermi surface.", "The sums over the modes are given whether or not the crystal survives to each temperature, and leave out anharmonicity, thermal expansion, the electrons' part and the spins' part.", "The k-points can move a metal's low modes far: in our tests a denser mesh raised one by half in one metal, and made a large imaginary one real in another.", "The spectrum is that of this magnetic state, and weak moments that the real metal lacks could hide an instability.", "An instability that the Fermi surface causes between the calculated wavevectors could be missed, as could a weak one to a uniform strain.", "The Debye temperature is that of a Debye spectrum with the same mean frequency, and can lie far from the usual one, which rests on the sound waves.", "Wavevectors q are in the reciprocal axes of the conventional cell. After ≡ comes the shortest equivalent one.", "The remaining notes are on the crystal's structure and ground state.", "Without a U, r²SCAN can turn an insulating oxide or halide with moments into a metal.", "r²SCAN can give a metal moments that are too large, or that the real one lacks, and can choose the wrong order."], "caution": "Some of these results are doubtful; see the notes after them.", "values": {"has_imaginary_modes": false, "highest_frequency_cm-1": 636, "optical_frequencies_at_gamma_cm-1": [82, 83, 103, 105, 109, 113, 124, 151, 213, 226, 226, 228, 260, 306, 321, 333, 374, 376, 383, 387, 390, 421, 489, 491, 495, 509, 536, 549, 557, 575, 600, 603, 631], "frequencies_at_zone_boundary_cm-1": {"q = (0, 0, 1/2)": [33, 35, 56, 56, 103, 104, 109, 112, 127, 150, 169, 181, 213, 222, 235, 245, 294, 316, 338, 370, 376, 378, 387, 394, 420, 492, 494, 496, 502, 534, 547, 555, 576, 602, 627, 635], "q = (1, 0, 0) ≡ (0, 1, 0)": [67, 69, 71, 82, 94, 97, 108, 114, 122, 125, 167, 177, 195, 230, 241, 267, 297, 320, 324, 342, 366, 384, 395, 420, 441, 468, 472, 509, 523, 540, 545, 567, 578, 590, 601, 618], "q = (1/2, 1/2, 0)": [68, 73, 77, 90, 95, 100, 111, 119, 124, 139, 167, 178, 182, 216, 237, 263, 314, 321, 322, 344, 364, 380, 386, 429, 446, 456, 470, 507, 537, 546, 564, 565, 576, 582, 600, 608], "q = (1/2, 1/2, 1/2)": [75, 76, 85, 94, 97, 112, 115, 115, 126, 129, 174, 175, 195, 218, 222, 254, 305, 310, 314, 350, 368, 381, 398, 428, 448, 467, 483, 503, 523, 533, 541, 562, 573, 612, 616, 619], "q = (1, 0, 1/2) ≡ (0, 1, 1/2)": [75, 79, 83, 92, 101, 109, 122, 126, 137, 145, 178, 183, 186, 198, 203, 250, 308, 315, 328, 350, 359, 383, 384, 436, 453, 455, 482, 504, 529, 544, 559, 574, 574, 575, 618, 623]}, "dispersion_cm-1": {"(ζ, 0, 0)": {"ζ = 0": [0, 0, 0, 82, 83, 103, 105, 109, 113, 124, 151, 213, 225, 226, 228, 260, 306, 321, 333, 374, 376, 383, 387, 390, 421, 489, 491, 495, 509, 536, 549, 557, 575, 600, 603, 631], "ζ = 1/2*": [65, 73, 81, 84, 100, 108, 112, 120, 131, 133, 147, 172, 198, 223, 233, 263, 311, 318, 324, 352, 368, 379, 381, 429, 445, 459, 467, 508, 535, 549, 565, 566, 574, 583, 592, 614], "ζ = 1": [67, 69, 71, 82, 94, 97, 108, 114, 122, 125, 167, 177, 195, 230, 241, 267, 297, 320, 324, 342, 366, 384, 395, 420, 441, 468, 472, 509, 523, 540, 545, 567, 578, 590, 601, 618]}, "(0, ζ, 0)": {"ζ = 0": [0, 0, 0, 82, 83, 103, 105, 109, 113, 124, 151, 213, 225, 226, 228, 260, 306, 321, 333, 374, 376, 383, 387, 390, 421, 489, 491, 495, 509, 536, 549, 557, 575, 600, 603, 631], "ζ = 1/2*": [32, 47, 70, 89, 92, 99, 115, 115, 121, 124, 133, 205, 210, 224, 230, 267, 302, 319, 329, 352, 372, 386, 389, 411, 436, 476, 481, 511, 511, 531, 550, 562, 577, 592, 608, 620], "ζ = 1": [67, 69, 71, 82, 94, 97, 108, 114, 122, 125, 167, 177, 195, 230, 241, 267, 297, 320, 324, 342, 366, 384, 395, 420, 441, 468, 472, 509, 523, 540, 545, 567, 578, 590, 601, 618]}, "(0, 0, ζ)": {"ζ = 0": [0, 0, 0, 82, 83, 103, 105, 109, 113, 124, 151, 213, 225, 226, 228, 260, 306, 321, 333, 374, 376, 383, 387, 390, 421, 489, 491, 495, 509, 536, 549, 557, 575, 600, 603, 631], "ζ = 1/4*": [20, 20, 72, 72, 92, 103, 106, 109, 112, 136, 138, 214, 219, 226, 231, 253, 305, 321, 324, 374, 375, 382, 385, 393, 421, 489, 492, 500, 503, 542, 542, 548, 591, 592, 614, 635], "ζ = 1/2": [33, 35, 56, 56, 103, 104, 109, 112, 127, 150, 169, 181, 213, 222, 235, 245, 294, 316, 338, 370, 376, 378, 387, 394, 420, 492, 494, 496, 502, 534, 547, 555, 576, 602, 627, 635]}}, "density_of_states": {"bin_width_cm-1": 40, "percent_of_modes": [0, 6, 16, 8, 4, 8, 3, 6, 5, 9, 4, 6, 5, 9, 6, 6]}, "mean_frequency_cm-1": 321, "mean_frequency_by_element_cm-1": {"Li": 337, "Ag": 121, "Ru": 232, "O": 448}, "debye_temperature_of_the_mean_frequency_K": 616, "widest_gap_cm-1": 25, "branch_groups": [{"branches": 16, "range_cm-1": [0, 269], "kinetic_energy_percent": {"Ag": 54, "Ru": 30}}, {"branches": 20, "range_cm-1": [294, 636], "kinetic_energy_percent": {"O": 82}}], "zero_point_energy_meV_per_atom": 59.7, "vibrational_free_energy_meV_per_atom": {"50 K": 59, "100 K": 57, "200 K": 46, "298 K": 26, "600 K": -70, "1000 K": -254}, "vibrational_entropy_J_per_K_mol_atoms": {"50 K": 2.1, "100 K": 6.6, "200 K": 15.2, "298 K": 22.5, "600 K": 37.8, "1000 K": 50.0}, "isochoric_heat_capacity_J_per_K_mol_atoms": {"50 K": 4.2, "100 K": 9.1, "200 K": 16.1, "298 K": 19.8, "600 K": 23.4, "1000 K": 24.4}, "isochoric_specific_heat_at_298_K_J_per_g_K": 0.379, "mean_on_site_force_constant_N_per_m": {"Li": 49, "Ag": 128, "Ru": 437, "O": 207}, "rms_displacement_along_one_axis_at_298_K_Å": {"Li": 0.121, "Ag": 0.091, "Ru": 0.066, "O": 0.081}, "rms_displacement_along_one_axis_at_0_K_Å": {"Li": 0.088, "Ag": 0.04, "Ru": 0.032, "O": 0.054}, "rms_displacement_by_axis_at_298_K_Å": {"Li": {"a": 0.109, "b": 0.107, "c": 0.14}, "Ag": {"a": 0.1, "b": 0.099, "c": 0.074}, "Ru": {"a": 0.068, "b": 0.067, "c": 0.062}, "O": {"a": 0.083, "b": 0.083, "c": 0.077}}}, "structure": {"cell": {"a": 5.174, "b": 8.957, "c": 6.569, "beta": 105.13}, "sites": [["Li", "2a", 0, 0, 0], ["Ag", "2d", 0, 0.5, 0.5], ["Ag", "4h", 0, 0.1682, 0.5], ["Ru", "4g", 0, 0.3331, 0], ["O", "4i", 0.4059, 0, 0.1684], ["O", "8j", 0.1187, 0.1742, 0.8318]], "relaxed_in": "r²SCAN", "starting_structure": "a measured one from the Crystallography Open Database"}, "ground_state": {"method": "r²SCAN", "program": "dft", "energy_above_hull_meV_per_atom": 0, "magnetic_order": "ferromagnetic", "kind_of_order_is_decided_in_this_method": false}, "notes_on_the_results": {"notes": ["For the interpolation, each force constant is shared among its pair's periodic images, with weights that fall as the seventh power of their distance, and the shares are then adjusted to meet Born and Huang's conditions of rotational invariance and zero stress. That leaves the modes at the superlattice's own wavevectors as they were calculated.", "The zone's boundary is listed only where a wave doubles the cell. The softest mode there has 68% of its kinetic energy on Ru and 30% on O, and moves the atoms mostly along b.", "It's calculated as a metal, without LO–TO splitting, so if the real crystal has a gap, the top of each band of modes may be too low.", "The forces are those of its calculated ferromagnetic order at 0 K.", "The dispersion's lines are in the reciprocal axes of the conventional cell, and run from Γ up to the wave that doubles the primitive cell. A point with * is interpolated, which is least sure for the lowest branches, and can make a real mode imaginary, or an imaginary one real.", "The remaining notes are on the crystal's structure and ground state.", "The magnetic order is undecided, since the lowest states are too close to rank with confidence.", "The ground state leaves out spin–orbit coupling, which is strong on Ru, and can change or remove the moments, and with them the order and any gap."]}, "run_times": {"this_property": ["r²SCAN single point, 110 runs (spin-polarised): from 27 s (12 atoms, 504 k-points) to 6.4 min (24 atoms, 252 k-points) on 16 vCPUs, summing to 3.3 h.", "phonopy, phonon spectrum and thermal properties from given force constants (12 atoms): 2 s on 4 vCPUs (AMD EPYC).", "phonopy, phonon spectrum and thermal properties from given force constants (12 atoms): 4 s on 1 vCPU (Intel Xeon).", "phonopy, phonon density of states from given force constants (12 atoms): 1 s on 1 vCPU (Intel Xeon).", "phonopy, phonon dispersion from given force constants (12 atoms): 1 s on 1 vCPU (Intel Xeon).", "Together these used 53 vCPU-hours."]}}